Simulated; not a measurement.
{"formula": "La2Ir4Ge3As", "space_group": "P-4m2", "property": "relaxed structure and formation energy", "method": {"name": "r²SCAN", "program": "our DFT code", "known_error": "On alloys and other crystals with few anions or none in our tests, it missed measured formation enthalpies by 0.05 eV per atom and volumes by 1.5% on average. Its competing phases and elements may have used any of our builds. Put on one zero, their energies agreed within 0.13 meV per atom in nine of ten, but about one magnetic run in fifty ended in another state."}, "notes": ["A learned potential took the relaxation's first steps, and DFT finished it. No distortion of lower symmetry was looked for, except any that an order of spins or orbitals brings, so the crystal may be unstable against one.", "The values with spin–orbit coupling rest on a further run, with no atom moved. All the others leave it out. In our tests on six compounds, our DFT code and VASP differed by 0.01 eV per atom on average in the coupling's effect on the formation energy.", "The hull is built from a list of measured and predicted phases of these elements, in the same method. Most of those were relaxed by a learned potential and then loosely by DFT, which in a few left the potential's cell as it was.", "In our tests the cohesive energies of 22 transition metals missed by 0.4 eV per atom on average, and a compound carries its elements' errors in proportion.", "The states at the Fermi level are averaged over about 0.1 eV.", "A label such as Ir1 counts that element's sites, in the structure's order.", "Our list of phases has no other structure of this formula, so none was compared."], "values": {"formation_energy_eV_per_atom": -0.888, "energy_above_hull_meV_per_atom": 0, "cohesive_energy_eV_per_atom": 5.98, "band_gap_eV": 0.0, "states_at_fermi_level_per_eV_per_atom": 0.36, "unenhanced_sommerfeld_coefficient_mJ_per_K2_per_mol_of_atoms": 0.84, "density_g_per_cm3": 11.88, "volume_Å3_per_atom": 18.72, "magnetic_order": "none", "formation_energy_with_spin_orbit_eV_per_atom": -0.876, "band_gap_with_spin_orbit_eV": 0.0, "states_at_fermi_level_with_spin_orbit_per_eV_per_atom": 0.37, "dimensions_of_bonding": 3, "is_polar": false, "nearest_neighbours_Å": {"Ir–As": 2.48, "Ir–Ge": 2.48, "La–Ge": 3.25}, "neighbours": {"La": "6 Ge (2 at 3.25 and 4 at 3.31 Å), 2 As at 3.25 Å and 8 Ir (4 at 3.29 and 4 at 3.37 Å) [1 more Ge at 3.88 Å]", "Ir1 and Ir2": "4 Ge at 2.52 Å, 4 Ir at 3.06 Å and 4 La at 3.37 Å", "Ir3": "3 Ge (2 at 2.48 and 1 at 2.49 Å), 2 As at 2.48 Å and 4 La at 3.29 Å", "Ge1": "4 Ir at 2.48 Å, 4 As at 3.06 Å and 4 La at 3.25 Å", "Ge2": "5 Ir (1 at 2.49 and 4 at 2.52 Å) and 4 La at 3.31 Å [1 more La at 3.88 Å]", "As": "4 Ir at 2.48 Å, 4 Ge at 3.06 Å and 4 La at 3.25 Å"}, "lowest_mixture_of_other_formulas": [{"formula": "LaIr2Ge2", "space_group": "P4/nmm", "share_of_atoms": 0.5, "formation_energy_eV_per_atom": -0.869, "structure_is_from": "the Materials Project"}, {"formula": "LaIr2GeAs", "space_group": "P4/nmm", "share_of_atoms": 0.5, "formation_energy_eV_per_atom": -0.907, "structure_is_from": "OQMD"}], "energy_above_that_mixture_meV_per_atom": -1}, "structure": {"cell": {"a": 4.322, "c": 10.023}, "sites": [["La", "2g", 0, 0.5, 0.2575], ["Ir", "1a", 0, 0, 0], ["Ir", "1b", 0.5, 0.5, 0], ["Ir", "2g", 0, 0.5, 0.6216], ["Ge", "1c", 0.5, 0.5, 0.5], ["Ge", "2g", 0, 0.5, 0.87], ["As", "1d", 0, 0, 0.5]], "relaxed_in": "r²SCAN", "before_relaxation": {"source": "a calculated one from the Alexandria database", "space_group": "P-4m2", "cell": {"a": 4.334, "c": 10.151}, "sites": [["La", "2g", 0, 0.5, 0.2571], ["Ir", "1a", 0, 0, 0], ["Ir", "1b", 0.5, 0.5, 0], ["Ir", "2g", 0, 0.5, 0.6235], ["Ge", "1c", 0.5, 0.5, 0.5], ["Ge", "2g", 0, 0.5, 0.8696], ["As", "1d", 0, 0, 0.5]]}}, "notes_on_the_results": {"notes": ["Through its 4 As, Ge1 shares edges with 4 Ge, and corners with 4 Ge (Ge–As–Ge 180°). That count leaves out La and Ir.", "The formation energy is relative to double hcp La, fcc Ir, diamond Ge and black As (not its usual form).", "No lower state came from starting with parallel spins."]}, "run_times": {"relaxation_and_ground_state": ["The learned potential PET-MAD, first guess at the structure, which DFT may not use (10 atoms): 15 s on 4 vCPUs (Intel Xeon).", "Our DFT code, r²SCAN single point, 5 runs (10 atoms): from 14 s (192 k-points, light settings) to 26 s (486 k-points) on 4 vCPUs (AMD EPYC), summing to 1.7 min.", "Our DFT code, r²SCAN relaxation (10 atoms, 196 k-points, 5 steps): 36 s on 4 vCPUs (AMD EPYC).", "Our DFT code, r²SCAN single point with band energies (10 atoms, 256 k-points, bands at 126 k-points): 15 s on 16 vCPUs (AMD EPYC).", "Our DFT code, r²SCAN single point with density of states (10 atoms, 147 k-points, 1,176-point k-mesh for the density of states): 30 s on 4 vCPUs (AMD EPYC).", "Our DFT code, r²SCAN+SOC single point with density of states (10 atoms, 147 k-points, 1,176-point k-mesh for the density of states): 43 s on 16 vCPUs (AMD EPYC).", "Together these used 28 vCPU-minutes."]}}